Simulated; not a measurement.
{"fragment": "AlCl3", "formula": "AlCl3", "face": "Mo(111)", "about": "Part of a network of reactions for the thermal atomic layer deposition of Mo on itself. The slab was cut from the crystal at rev-vdW-DF2's lattice (a = 3.149 Å), and is 9.7 Å thick, with its lowest 50% of atoms held. In rev-vdW-DF2 its surface energy is 8% above that of the lowest face that was tried, (110). In rev-vdW-DF2's tests of this slab with Cl, CO and an adatom, a finer k-mesh than the energies' moved an energy of adsorption by up to 0.03 eV (1.5%), a wider cell (where the site was the same) by 0.010 eV (0.6%), and more held layers by 0.06 eV (3.7%), where the percentages are of those energies' mean size.", "method": "Plane-wave PAW DFT. rev-vdW-DF2 made the structures and vibrations, from starts that learned potentials proposed, and r²SCAN+rVV10, optB88-vdW and RPBE are single points on those structures. optB88-vdW is close kin to rev-vdW-DF2, so their agreement shows little, and RPBE has no dispersion, so it binds large fragments too weakly. A star marks what is adsorbed. Each fragment is alone in its cell on a clean face, where a film that grows is crowded and rough. Energies are electronic, with no zero-point energy unless they say so. The slab is Mo84, with its lowest 42 atoms held, in a cell of 1.20 nm² by 25 Å, with a dipole correction. Its k-mesh is 2×2 shifted for structures and 3×3 shifted for energies, which are extrapolated from a Gaussian smearing of 0.2 eV. Each energy had a search for lower electronic states. rev-vdW-DF2's also tested for a magnet, and the other methods have spin only where it found one. Free molecules and solids were relaxed in rev-vdW-DF2 too, in cells and meshes of their own, and each method has one cutoff for them and the slab. Atoms count as bonded within 1.22 times the sum of their covalent radii plus 0.1 Å, and hollows of different stacking aren't told apart. Wavenumbers are with the slab held still, so by the reduced mass the stretch of a bond to one of its atoms is too low, by up to about half where that atom is much the lighter.", "search": "The learned potential PET-MAD relaxed 112 starts, which were made by bringing the free molecule down onto the face, and as that could put its centre on the slab, 48 more that were docked. It then tried 64 changes to the lowest. Another learned potential relaxed 144 more starts. DFT relaxed 2 of the proposed structures.", "known_errors": ["Against 9 binding energies of H, O and small molecules on Ru, Rh and Ir, derived from measurements, the mean absolute error was 0.33 eV (29% of the mean size) in rev-vdW-DF2, 0.49 (43%) in r²SCAN+rVV10, 0.33 (29%) in optB88-vdW and 0.29 (25%) in RPBE. In rev-vdW-DF2, all of them were too strong. RPBE's error is mostly that of NH₃ and two alkanes, which it binds too weakly or not at all. In rev-vdW-DF2, 7 differences between them of over 0.2 eV (0.61 on average) were 25% off, and 100% had the right sign. So rev-vdW-DF2 missed our pass mark (0.2 eV and 25%, with differences under 50% off and 85% right in sign). Trends between faces are barely tested. No measured case had a halogen, a precursor or a large ligand, or was on Mo or a compound.", "In all 26 whole reactions that were checked against tabulated enthalpies (of metal halides, carbonyls and RuO₄), all four methods put the way from the gaseous precursor to the film too far uphill, by a mean 1.6 to 1.9 eV a molecule (47% to 57% of the mean size). Their spread doesn't show this error, and how it's shared among the steps is unknown.", "A random 75 early fragments were searched again, about three times as hard and from another seed. In rev-vdW-DF2 that found a state over 0.1 eV lower (3% of a mean formation energy) in 6 of them, by at most 0.8 eV. The larger ones among them had had about 50 to 65 starts on PET-MAD, where later ones have 112."], "first_starts_that_became_something_else_on_PET-MAD": {"AlCl2* + Cl*": 54, "AlCl* + 2 Cl*": 7}, "adsorption_energy_eV": {"reaction": "AlCl3(g) → AlCl3*", "rev-vdW-DF2": -3.92, "r²SCAN+rVV10": -4.36, "optB88-vdW": -3.83, "RPBE": -2.86, "range": "1.50 eV, 40% of their mean size (0.53 eV without RPBE)", "signs": "agree"}, "formation_energy_eV": {"reaction": "Al(solid) + 3 HCl(g) → AlCl3* + 1.5 H2(g)", "rev-vdW-DF2": -6.93, "r²SCAN+rVV10": -7.48, "optB88-vdW": -7.11, "RPBE": -5.75, "range": "1.73 eV, 25% of their mean size (0.55 eV without RPBE)", "signs": "agree"}, "desorption": {"about": "Whole, by detailed balance with an ideal gas, assuming that every collision sticks with no barrier, on 15 sites a nm². It may react sooner. The adsorbate's atoms vibrate harmonically on a rigid slab, with imaginary modes and those under 50 cm⁻¹ raised to that, which understates the entropy of what is loosely bound.", "°C": [200, 300, 400], "rev-vdW-DF2_zero_point_change_on_adsorbing_eV": 0.01, "free_energy_of_adsorption_at_10_Pa_eV": {"rev-vdW-DF2": [-2.63, -2.37, -2.12], "r²SCAN+rVV10": [-3.06, -2.81, -2.56], "optB88-vdW": [-2.54, -2.28, -2.03], "RPBE": [-1.57, -1.31, -1.06]}, "log10_rate_constant_per_s": {"rev-vdW-DF2": [-24.2, -17.1, -12.1], "r²SCAN+rVV10": [-28.8, -20.9, -15.4], "optB88-vdW": [-23.2, -16.2, -11.4], "RPBE": [-12.9, -7.7, -4.2], "range": [15.9, 13.2, 11.2], "range_without_RPBE": [5.6, 4.7, 4.0]}}, "in_rev-vdW-DF2": {"bonded": "Al to 7 Mo; Cl to 1 Mo (×3)", "bonds_to_the_slab_Å": {"Al1–Mo(s)": [2.67, 2.87, 2.88, 2.88, 3.18, 3.18, 3.19], "Cl2–Mo(s)": [2.47], "Cl3–Mo(s)": [2.47], "Cl4–Mo(s)": [2.46]}, "own_bonds_Å": {"Al1–Cl2": 2.35, "Al1–Cl3": 2.35, "Al1–Cl4": 2.35}, "bader_charge_e": -0.66, "bader_charges_e": {"Al1": 1.5, "Cl2": -0.72, "Cl3": -0.72, "Cl4": -0.72}, "work_function_eV": {"clean": 4.27, "with_it": 4.65}, "d_band_centre_of_the_bonded_atoms_when_clean_eV": -0.17, "largest_move_of_a_slab_atom_Å": 0.13, "wavenumbers_cm-1": "52 67 67 121 121 185 196 197 219 310 311 337", "poses_and_their_eV_above_it_on_the_structures_mesh": [["Al to 7 Mo; Cl to 1 Mo (×3)", 0.0], ["Al to 4 Mo; Cl to 1 Mo (×3)", 0.45]], "structure_Å": "Al1 0.00 0.00 1.19; Cl2 1.94 -0.37 2.46; Cl3 -0.65 1.86 2.46; Cl4 -1.29 -1.49 2.47; Mo(s) 0.01 0.00 -1.48; Mo(s) 1.69 1.94 -0.71; Mo(s) -2.50 0.49 -0.70; Mo(s) 0.84 -2.42 -0.70; Mo(s) -1.74 -2.00 0.10; Mo(s) -0.87 2.51 0.09; Mo(s) 2.62 -0.50 0.10"}, "run_times": ["a search for a fragment's poses with the learned potential PET-MAD (88 atoms): 683 s on 16 vCPUs (AMD EPYC).", "relaxations with a learned potential, and not DFT (88 atoms): 23 s on one shared H100.", "rev-vdW-DF2 relaxation of a slab, 3 runs (84 to 88 atoms): 71 to 257 s each on 16 vCPUs (AMD EPYC, Intel Xeon).", "rev-vdW-DF2 single point on a slab, with a search for lower electronic states, 3 runs (84 to 88 atoms): 55 to 929 s each on 16 vCPUs (AMD EPYC, Intel Xeon).", "r²SCAN+rVV10 single point on a slab, with a search for lower electronic states, 2 runs (84 to 88 atoms): 183 to 382 s each on 16 vCPUs (AMD EPYC, Intel Xeon).", "optB88-vdW single point on a slab, with a search for lower electronic states, 2 runs (84 to 88 atoms): 69 to 81 s each on 16 vCPUs (AMD EPYC, Intel Xeon).", "RPBE single point on a slab, with a search for lower electronic states, 2 runs (84 to 88 atoms): 67 to 168 s each on 16 vCPUs (Intel Xeon).", "rev-vdW-DF2 force constants of an adsorbate by finite differences in the DFT code (88 atoms): 521 s on 16 vCPUs (AMD EPYC)."]}